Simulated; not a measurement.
{"series": "Core levels of the products of the adsorption of H2Se on bare oxides", "what_changes": "the oxide", "about": "These values are gathered from the members' own records, and the series may have further members that aren't given here. A pair of members is compared in the methods that have both. The methods disagree on it if two put it in opposite orders, each by more than any stated margin, and it's otherwise too close to tell if one is within that margin. Signs are counted likewise. A percentage is null where the mean size is within the margin. Agreement between methods doesn't show that they're right.", "quantities": [{"quantity": "Se 3d5/2 binding energy from the clean face's vacuum level, in eV", "methods_and_checks": ["Plane-wave PAW DFT in VASP 6.6.1, as the difference of total energies with and without a core hole, corrected on a surface for the hole's periodic images. Each functional takes the same structure, which r²SCAN+rVV10 in our DFT code relaxed, mostly from a learned potential's proposal. Each element's binding energies are tied to one measured line, so the functionals' agreement on their size shows little, and it's their changes between members that test them. The runs have a frozen core, and on our test molecules r²SCAN's 2p shifts of Al, Si, P and S were on average 6 to 7% larger than all-electron PySCF's, by up to 0.6 eV, and some metals' were off by as large a share or more. A small shift whose initial- and final-state parts nearly cancel can be off by a larger one. A member with unlike atoms of an element gives the sort that its note names. Unless the quantity names an element, that atom can be of another element from one member to the next, as the one that binds comes first. Outside metals each face has its own zero, its vacuum level, so a change of binding energy between faces includes that of their potentials, and spectra wouldn't show it as it stands. Members can differ in their site and coverage, and their own records have the known errors."], "members": [{"member": "bare α-Al₂O₃(0001)", "note": "3d5/2 of Se in HSe, bonded to H, and to Al of the surface; its sort is unchecked against measurements", "r²SCAN": 59.43, "HSE06": 59.43, "PBEsol": 59.25}, {"member": "bare monoclinic ZrO₂(-111)", "note": "3d5/2 of Se in HSe, bonded to H, and to 2 Zr of the surface; its sort is unchecked against measurements", "r²SCAN": 59.25, "HSE06": 59.3, "PBEsol": 59.1}, {"member": "bare monoclinic HfO₂(-111)", "note": "3d5/2 of Se in HSe, bonded to H, and to 2 Hf of the surface; its sort is unchecked against measurements", "r²SCAN": 59.5, "HSE06": 59.55, "PBEsol": 59.33}], "agreement": {"margin": 0.1, "all methods": {"on_each_member's_sign": {"agree": 3, "disagree": 0}, "on_each_pair's_order": {"agree": 2, "disagree": 0, "too_close_to_tell": 1}}, "HSE06 against r²SCAN": {"on_each_member's_sign": {"agree": 3, "disagree": 0}, "on_each_pair's_order": {"agree": 2, "disagree": 0, "too_close_to_tell": 1}, "mean_difference": 0.0333, "mean_absolute_difference_as_percent_of_the_mean_size": 0.1, "mean_absolute_difference_in_changes_between_members_as_percent_of_their_mean_size": 20.0}, "PBEsol against r²SCAN": {"on_each_member's_sign": {"agree": 3, "disagree": 0}, "on_each_pair's_order": {"agree": 2, "disagree": 0, "too_close_to_tell": 1}, "mean_difference": -0.167, "mean_absolute_difference_as_percent_of_the_mean_size": 0.3, "mean_absolute_difference_in_changes_between_members_as_percent_of_their_mean_size": 12.0}}}, {"quantity": "shift from free H2Se's Se bonded to 2 H, in eV", "methods_and_checks": ["Plane-wave PAW DFT in VASP 6.6.1, as the difference of total energies with and without a core hole, corrected on a surface for the hole's periodic images. Each functional takes the same structure, which r²SCAN+rVV10 in our DFT code relaxed, mostly from a learned potential's proposal. Each element's binding energies are tied to one measured line, so the functionals' agreement on their size shows little, and it's their changes between members that test them. The runs have a frozen core, and on our test molecules r²SCAN's 2p shifts of Al, Si, P and S were on average 6 to 7% larger than all-electron PySCF's, by up to 0.6 eV, and some metals' were off by as large a share or more. A small shift whose initial- and final-state parts nearly cancel can be off by a larger one. A member with unlike atoms of an element gives the sort that its note names. Unless the quantity names an element, that atom can be of another element from one member to the next, as the one that binds comes first. Outside metals each face has its own zero, its vacuum level, so a change of binding energy between faces includes that of their potentials, and spectra wouldn't show it as it stands. Members can differ in their site and coverage, and their own records have the known errors."], "members": [{"member": "bare α-Al₂O₃(0001)", "note": "3d5/2 of Se in HSe, bonded to H, and to Al of the surface; counted from free H2Se's Se bonded to 2 H; its sort is unchecked against measurements", "r²SCAN": -3.05, "HSE06": -3.04, "PBEsol": -2.96}, {"member": "bare monoclinic ZrO₂(-111)", "note": "3d5/2 of Se in HSe, bonded to H, and to 2 Zr of the surface; counted from free H2Se's Se bonded to 2 H; its sort is unchecked against measurements", "r²SCAN": -3.22, "HSE06": -3.17, "PBEsol": -3.11}, {"member": "bare monoclinic HfO₂(-111)", "note": "3d5/2 of Se in HSe, bonded to H, and to 2 Hf of the surface; counted from free H2Se's Se bonded to 2 H; its sort is unchecked against measurements", "r²SCAN": -2.97, "HSE06": -2.93, "PBEsol": -2.88}], "agreement": {"margin": 0.1, "all methods": {"on_each_member's_sign": {"agree": 3, "disagree": 0}, "on_each_pair's_order": {"agree": 2, "disagree": 0, "too_close_to_tell": 1}}, "HSE06 against r²SCAN": {"on_each_member's_sign": {"agree": 3, "disagree": 0}, "on_each_pair's_order": {"agree": 2, "disagree": 0, "too_close_to_tell": 1}, "mean_difference": 0.0333, "mean_absolute_difference_as_percent_of_the_mean_size": 1.1, "mean_absolute_difference_in_changes_between_members_as_percent_of_their_mean_size": 16.0}, "PBEsol against r²SCAN": {"on_each_member's_sign": {"agree": 3, "disagree": 0}, "on_each_pair's_order": {"agree": 2, "disagree": 0, "too_close_to_tell": 1}, "mean_difference": 0.0967, "mean_absolute_difference_as_percent_of_the_mean_size": 3.1, "mean_absolute_difference_in_changes_between_members_as_percent_of_their_mean_size": 8.0}}}, {"quantity": "shift from the substrate's own line, of a surface atom that the species has changed, in eV", "methods_and_checks": ["Plane-wave PAW DFT in VASP 6.6.1, as the difference of total energies with and without a core hole, corrected on a surface for the hole's periodic images. Each functional takes the same structure, which r²SCAN+rVV10 in our DFT code relaxed, mostly from a learned potential's proposal. Each element's binding energies are tied to one measured line, so the functionals' agreement on their size shows little, and it's their changes between members that test them. The runs have a frozen core, and on our test molecules r²SCAN's 2p shifts of Al, Si, P and S were on average 6 to 7% larger than all-electron PySCF's, by up to 0.6 eV, and some metals' were off by as large a share or more. A small shift whose initial- and final-state parts nearly cancel can be off by a larger one. A member with unlike atoms of an element gives the sort that its note names. Unless the quantity names an element, that atom can be of another element from one member to the next, as the one that binds comes first. Outside metals each face has its own zero, its vacuum level, so a change of binding energy between faces includes that of their potentials, and spectra wouldn't show it as it stands. Members can differ in their site and coverage, and their own records have the known errors."], "members": [{"member": "bare α-Al₂O₃(0001)", "note": "2p3/2 of surface Al bonded to 3 O, and to Se of the species; its sort is unchecked against measurements", "r²SCAN": -0.32, "HSE06": -0.27, "PBEsol": -0.21}, {"member": "bare monoclinic ZrO₂(-111)", "note": "3d5/2 of surface Zr bonded to 6 O, and to Se of the species; its sort is unchecked against measurements", "r²SCAN": -0.24, "HSE06": -0.26, "PBEsol": -0.23}, {"member": "bare monoclinic HfO₂(-111)", "note": "4f7/2 of surface Hf bonded to 6 O, and to Se of the species; its sort is unchecked against measurements", "r²SCAN": 0.0, "HSE06": 0.01, "PBEsol": 0.01}], "agreement": {"margin": 0.1, "all methods": {"on_each_member's_sign": {"agree": 2, "disagree": 0, "too_close_to_tell": 1}, "on_each_pair's_order": {"agree": 2, "disagree": 0, "too_close_to_tell": 1}}, "HSE06 against r²SCAN": {"on_each_member's_sign": {"agree": 2, "disagree": 0, "too_close_to_tell": 1}, "on_each_pair's_order": {"agree": 2, "disagree": 0, "too_close_to_tell": 1}, "mean_difference": 0.0133, "mean_absolute_difference_as_percent_of_the_mean_size": 14.3, "mean_absolute_difference_in_changes_between_members_as_percent_of_their_mean_size": 21.9}, "PBEsol against r²SCAN": {"on_each_member's_sign": {"agree": 2, "disagree": 0, "too_close_to_tell": 1}, "on_each_pair's_order": {"agree": 2, "disagree": 0, "too_close_to_tell": 1}, "mean_difference": 0.0433, "mean_absolute_difference_as_percent_of_the_mean_size": 23.2, "mean_absolute_difference_in_changes_between_members_as_percent_of_their_mean_size": 31.3}}}]}